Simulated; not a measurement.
{"property": "core-level binding energies and their shifts (XPS)", "surface": "bare wurtzite ZnO(10-10)", "species": "EtSH (ethanethiol), adsorbed whole. Its S is bonded to 1 Zn of the surface.", "structure_from": "r²SCAN+rVV10 in our DFT code relaxed it, after a search with a learned potential. It's the lowest structure found in which the adsorbate stays whole, but the search also met a lower product of a reaction. In that functional it lies at -1.25 eV from the clean slab and the free adsorbate.", "series": ["Core levels after adsorption of ethyl compounds, EtX, on bare wurtzite ZnO(10-10), changing the head group X", "Core levels after adsorption of EtSH on the bare nonpolar faces of hexagonal semiconductors, changing the compound", "Core levels after adsorption of EtSH on bare oxides, changing the oxide", "Core levels after adsorption of EtSH on wurtzite ZnO(10-10), changing how the surface is ended"], "slab": "The slab was cut from the bulk crystal, with 4 bilayers, of which the lowest 2 are held. Its back is bare and relaxed. Here its cell has 64 Zn, 64 O, 2 C, S and 6 H in all, on 1.34 nm², which makes 0.75 of the added species per nm².", "definition": "A binding energy is the energy that takes one electron out of that atom's core shell, with the other electrons relaxed and the nuclei held, as in the main line of an X-ray photoelectron spectrum (XPS). It counts from the clean face's vacuum level, with the substrate's own lines held where they are on the clean face, as spectra are aligned in practice. A measured spectrum counts from the sample's Fermi level, and so lies several eV lower, so it's the distances between the lines here, the substrate's included, that compare with one. A shift is this line less the other, so that a positive one is a higher binding energy. Its initial-state part is the change in the depth of the shell's Kohn–Sham level without a hole, and its final-state part is the rest, which is negative where the hole is better screened. Satellites, multiplets and vibrations are left out.", "method": "Plane-wave PAW DFT in VASP 6.6.1, in r²SCAN, HSE06 and PBEsol, all on that one structure, with a cutoff of 450 eV, real-space projectors, Gaussian smearing of 0.05 eV, the Γ point, and the Coulomb kernel cut off across the vacuum. The PAW files are Zn, O, C, S_GW and H. Each energy is the difference of two self-consistent total energies, with and without the hole (ΔSCF). The hole is spherical and has no spin, and the rest of the core is frozen. The runs have no spin. The electron leaves the slab. Our own classical correction turns the thin slab, with a hole in every cell, into a thick solid with one hole. It treats the hole as a charge in a layered dielectric (after Komsa and Pasquarello, Phys. Rev. Lett. 110, 095505, 2013), whose permittivity is the slab's own answer to a field in r²SCAN. With a hole the bands' fillings are held, with few or no empty bands, so VASP's warnings of too few bands and of their order are expected. The energy is minimised until a step gains under 3 meV, or for at most 16 steps (twice, if those still gain over 30), in PBEsol from the ground state's orbitals, and then in each other functional from the last one's. That aims at the state which grows out of the ground state, though where the hole pulls an empty level down, electrons can drift into it. Charges are Bader's, from critic2, and count the hole's own. They're only a rough guide to a shift, since a hole makes its atom's basin swell, and the border between two atoms of one element moves easily. So a species' gain of Bader electrons overstates what the hole draws from the slab, most of all where its atom is bonded to the surface. A bond here is a distance within about 0.4 Å of the sum of two covalent radii.", "scale": "The calculation gives only differences, so each functional is made to match one measured line of each element, which no shift depends on: S 2p3/2 at 170.2 eV in H2S gas (as given by Jolly, 1980); C 1s at 290.84 eV in CH4 gas (as given by Wang and Chong, 2025); Zn 2p3/2 at 1021.8 eV from the Fermi level in zinc (as given by the X-Ray Data Booklet), with HSE06 made to match r²SCAN on ZnMe2 gas instead; O 1s at 539.9 eV in H2O gas (as given by Ozaki et al., 2016). ", "known_errors": "Our lab check was on OH, water and small molecules on oxides, half of them on TiO₂. r²SCAN missed 14 measured shifts between two lines of one element in one sample by 0.30 eV on average, or 11% of their mean size (HSE06 by 0.31 eV and PBEsol by 0.29 eV), and by 1.1 at most, and had the right sign in 14 of the 14 of 0.2 eV or more. It missed 4 distances between lines of unlike elements by 0.34 eV on average, or 0.16% (HSE06 by 0.26 eV and PBEsol by 0.53 eV), and by 0.5 at most. That met our own marks. It had no case like this one, with such a species on this sort of substrate, so these values' errors may be larger. The scale of Zn is set in a metallic crystal, and carries over to other materials less well. On such scales r²SCAN's binding energies of gases were off from measurements by -0.1 to +0.1 eV for Sn, -1.2 to -0.3 eV for Ti, -1.1 to -0.3 eV for Cr, +0.3 to +0.4 eV for Fe and +0.2 to +0.9 eV for Co (at most 0.3%), and no other element was tested. A distance between such a line and another element's has that error too, and shifts between like compounds should be surer. On the molecules by which we chose the PAW files, r²SCAN's shifts differed on average from those of all-electron PySCF, whose whole core relaxes, by 0.29 eV for S (6%; 6 molecules; 0.05 eV in the final-state part alone), 0.05 eV for C (1%; 10 molecules; 0.03 eV in the final-state part alone), 0.14 eV for Zn (6%; 3 molecules; 0.29 eV in the final-state part alone) and 0.03 eV for O (2%; 8 molecules; 0.05 eV in the final-state part alone). In tests on a few insulators and semiconductors, a line moved by 0.03 eV on average and 0.16 at most with the holes twice as far apart, at the same coverage (21 holes, in PBEsol); by 0.03 eV on average and 0.10 at most with a thicker slab (9 holes, in PBEsol); by 0.01 eV on average and 0.08 at most with a finer k-mesh (15 holes, in PBEsol); by 0.03 eV on average and 0.13 at most with a cutoff of 600 eV and exact projectors (9 holes, in r²SCAN). Between our thin slabs of one compound, the distance of the substrate's own lines from each other varies by up to about 0.4 eV (0.7 in SrTiO₃). No shift of a surface species from a free molecule was checked against measurements, and such a one also has the error of the face's vacuum level. The lines are for this coverage, and include the field of the species in the other cells. In three PBEsol tests outside metals, a quarter of the coverage moved a line by 0.14 to 0.37 eV, or 14 to 27% of the species' change to the vacuum level. A line also depends on its structure: bonds 0.02 Å shorter moved one molecule's Hf 4f by 0.22 eV.", "substrate": {"about": "Its own lines are of a hole on one atom near the clean slab's middle, which is only 5 Å under its outermost atoms, moved by their initial-state shifts to the mean of that element's atoms there.", "binding_energy_eV": {"Zn 2p3/2": {"r²SCAN": 1026.1, "HSE06": 1026.16, "PBEsol": 1026.03}, "O 1s": {"r²SCAN": 535.47, "HSE06": 535.37, "PBEsol": 535.62}}, "electronic_permittivity_in_the_slab's_middle_in_r²SCAN": 4.6, "change_of_the_vacuum_level_from_the_clean_face's_in_r²SCAN_eV": -0.78}, "lines": [{"line": "S 2p3/2", "atom": "S1", "which_is": "S in EtSH, bonded to H and C, and to Zn of the surface", "atoms_like_it_with_itself": 1, "bond_lengths_ang": {"H": [1.35], "C": [1.83], "surface Zn": [2.39]}, "height_over_the_clean_face's_outermost_heavy_atom_ang": 2.1, "binding_energy_eV": {"r²SCAN": 169.57, "HSE06": 169.64, "PBEsol": 169.51}, "shifts": [{"from": "free EtSH's S bonded to H and C", "eV": {"r²SCAN": 0.39, "HSE06": 0.45, "PBEsol": 0.29}, "initial-state_part_in_r²SCAN_eV": 1.97, "final-state_part_in_r²SCAN_eV": -1.58}], "in_r²SCAN": {"bader_charge_without_and_with_the_hole_e": [-0.01, -0.03], "species'_gain_of_bader_electrons_with_the_hole": 0.25, "correction_for_the_hole's_images_already_included_eV": 2.73}}, {"line": "C 1s", "atom": "C2", "which_is": "C in EtSH, bonded to 2 H, C and S", "atoms_like_it_with_itself": 1, "bond_lengths_ang": {"H": [1.09, 1.09], "C": [1.51], "S": [1.83]}, "height_over_the_clean_face's_outermost_heavy_atom_ang": 2.5, "binding_energy_eV": {"r²SCAN": 291.25, "HSE06": 291.34, "PBEsol": 291.18}, "shifts": [{"from": "free EtSH's C bonded to 2 H, C and S", "eV": {"r²SCAN": -0.29, "HSE06": -0.22, "PBEsol": -0.4}, "initial-state_part_in_r²SCAN_eV": 1.06, "final-state_part_in_r²SCAN_eV": -1.35}], "in_r²SCAN": {"bader_charge_without_and_with_the_hole_e": [-0.07, -1.08], "species'_gain_of_bader_electrons_with_the_hole": 0.18, "correction_for_the_hole's_images_already_included_eV": 2.78}}, {"line": "C 1s", "atom": "C3", "which_is": "C in EtSH, bonded to 3 H and C", "atoms_like_it_with_itself": 1, "bond_lengths_ang": {"H": [1.09, 1.09, 1.1], "C": [1.51]}, "height_over_the_clean_face's_outermost_heavy_atom_ang": 2.7, "binding_energy_eV": {"r²SCAN": 290.73, "HSE06": 290.79, "PBEsol": 290.62}, "shifts": [{"from": "free EtSH's C bonded to 3 H and C", "eV": {"r²SCAN": -0.18, "HSE06": -0.12, "PBEsol": -0.3}, "initial-state_part_in_r²SCAN_eV": 1.15, "final-state_part_in_r²SCAN_eV": -1.33}], "in_r²SCAN": {"bader_charge_without_and_with_the_hole_e": [-0.04, -1.13], "species'_gain_of_bader_electrons_with_the_hole": 0.13, "correction_for_the_hole's_images_already_included_eV": 2.82}}, {"line": "Zn 2p3/2", "atom": "Zn4", "which_is": "surface Zn bonded to 3 O, and to S of the species", "atoms_like_it_with_itself": 1, "bond_lengths_ang": {"O": [1.88, 1.98, 1.98], "species S": [2.39]}, "height_over_the_clean_face's_outermost_heavy_atom_ang": 0.0, "binding_energy_eV": {"r²SCAN": 1026.44, "HSE06": 1026.5, "PBEsol": 1026.39}, "shifts": [{"from": "the substrate's own line", "eV": {"r²SCAN": 0.34, "HSE06": 0.33, "PBEsol": 0.36}, "initial-state_part_in_r²SCAN_eV": 0.44, "final-state_part_in_r²SCAN_eV": -0.1}], "in_r²SCAN": {"bader_charge_without_and_with_the_hole_e": [1.2, 1.77], "correction_for_the_hole's_images_already_included_eV": 2.47}}], "agreement_of_the_functionals": {"shifts_whose_sign_they_agree_on": 4, "shifts_whose_sign_they_disagree_on": 0, "their_mean_span": "0.14 eV, or 46% of the shifts' mean size"}, "clean_face's_top_atoms'_binding_energies_in_r²SCAN_eV": ["Zn bonded to 3 O, 0.3 Å deep: 1026.92", "Zn bonded to 4 O, 0.8 Å deep: 1025.75"], "structure": {"about": "In Å, with z along the outward normal. The atoms with lines are numbered, and the rest of the species and the slab's nearest atoms follow.", "cell_ang": [[12.903, 0.0, 0.0], [0.0, 10.392, 0.0], [0.0, 0.0, 23.0]], "atoms": ["S1 0.00 0.00 0.00", "C2 1.68 -0.60 0.39", "C3 2.71 0.50 0.54", "Zn4 0.19 1.08 -2.13", "H 3.71 0.07 0.59", "H 2.67 1.22 -0.28", "H 2.55 1.09 1.45", "H 1.93 -1.28 -0.42", "H 1.60 -1.19 1.31", "H 0.05 1.12 0.75", "O 0.19 2.96 -2.11", "O -1.40 0.38 -3.08", "O 1.78 0.39 -3.08", "Zn 3.40 1.19 -2.51", "O 3.39 -2.19 -2.11", "O 0.20 -2.19 -2.11", "Zn 1.79 -1.57 -3.00", "O 3.41 3.00 -2.13", "Zn -1.40 3.57 -2.94", "Zn 1.77 3.58 -2.94", "Zn -1.42 -1.57 -2.94", "Zn -3.02 1.19 -2.49", "Zn -1.40 1.01 -4.97", "Zn 1.77 1.02 -4.97"]}, "run_times": ["the ground state of a slab in VASP, in PBEsol and then r²SCAN and then HSE06, with its answer to a field (137 atoms): 3,576 s on 16 vCPUs (Intel Xeon).", "a core hole of a slab in VASP, in PBEsol and then r²SCAN and then HSE06, 4 runs (137 atoms): 2,305 to 3,271 s each on 16 vCPUs (AMD EPYC, Intel Xeon)."]}